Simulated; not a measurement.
{"formula": "Ba3Fe2O5Br2", "space_group": "I2_13", "property": "band gap and magnetic moments under pressure", "method": {"name": "r²SCAN+U (U = 2.5 eV on Fe), from cells of slightly less and more volume with the shape and atoms relaxed, at 0 K", "program": "dft", "known_error": "In our tests of r²SCAN on nine mostly stiff crystals without moments, the gap's dE/d ln V was on average 1.0 eV from the measured one and its dE/dP 7 meV per GPa, though a soft crystal's error per GPa can be many times that, and those tests say nothing of a magnet's slopes."}, "notes": ["The remaining notes are on the crystal's structure and ground state.", "In our tests on oxides, the gap in r²SCAN with a U missed measured ones by 0.5 eV on average, and was about as often too wide as too narrow.", "r²SCAN+U can choose the wrong magnetic order, or give one to a crystal that really has none."], "caution": "Some of these results are doubtful; see the notes after them.", "values": {"gap_slope_with_pressure_meV_per_GPa": 8.3, "gap_slope_with_log_volume_eV": -0.56, "least_direct_gap_slope_with_log_volume_eV": -0.59, "log_moment_slope_with_log_volume": 0.14, "hydrostatic_bulk_modulus_GPa": 67.6}, "structure": {"cell": {"a": 10.095}, "sites": [["Ba", "12b", 0.4039, 0, 0.25], ["Fe", "8a", 0.095, 0.095, 0.095], ["O", "8a", 0.4896, 0.4896, 0.4896], ["O", "12b", 0.1367, 0, 0.25], ["Br", "8a", 0.3087, 0.3087, 0.3087]], "relaxed_in": "r²SCAN+U (U = 2.5 eV on Fe)", "starting_structure": "a measured one from the Crystallography Open Database"}, "ground_state": {"method": "r²SCAN+U", "program": "dft", "energy_above_hull_meV_per_atom": 0, "band_gap_eV": 3.38, "magnetic_order": "antiferromagnetic"}, "notes_on_the_results": {"notes": ["With 2% less and more volume (steps of 0.02 in ln V), and the shape and atoms relaxed, in the same magnetic order, the pressure changes by +1.41 and −1.29 GPa, which is a bulk modulus of 67.6 GPa.", "The r²SCAN+U gap changes by +10 meV when squeezed and by −13 meV when stretched, so dE/d ln V is −0.56 eV and dE/dP is 8.3 meV per GPa.", "The least direct gap changes by +10 meV when squeezed and by −13 meV when stretched, so its dE/d ln V is −0.59 eV and its dE/dP is 8.7 meV per GPa.", "The integral of the spin density's size, which is 0.75 μB per atom, changes by −0.29% when squeezed and by +0.28% when stretched, so d ln m/d ln V is 0.14.", "A slope of under 1 eV in the volume is within the method's error, so even its sign is unsure."]}, "run_times": {"this_property": ["r²SCAN+U relaxation in a fixed cell, 3 runs (48 atoms, 54 k-points, spin-polarised): from 63 s (3 steps) to 1.8 min (5 steps) on 16 vCPUs (AMD EPYC), summing to 4.6 min.", "r²SCAN+U single point with band energies, 3 runs (48 atoms, 54 k-points, bands at 24 k-points, spin-polarised): 84 s to 1.8 min each on 16 vCPUs (AMD EPYC), summing to 4.9 min.", "Together these used 2.5 vCPU-hours."]}}